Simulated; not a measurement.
{"formula": "CrMnCoGe", "space_group": "F-43m", "property": "magnetic ground state among collinear orders", "method": {"name": "r²SCAN", "program": "dft", "known_error": "On metals of V to Ni other than oxides and halides in our tests, it told rightly whether a magnet has a net moment or is an antiferromagnet in 82 of 96, made strong magnets' net moments 14% too large on average, and gave moments to 13 of 22 that have no magnetic order. Its competing phases and elements may have used any of our builds. Put on one zero, their energies agreed within 0.13 meV per atom in nine of ten, but about one magnetic run in fifty ended in another state."}, "notes": ["The moments are spins alone, and a site's is that within a sphere whose radius is about 0.4 of its atom's shortest bond.", "The polarisation is averaged over about 0.1 eV.", "r²SCAN can give a metal moments that are too large, or that the real one lacks, and can choose the wrong order."], "caution": "Some of these results are doubtful; see the notes after them.", "structure": {"cell": {"a": 5.872}, "sites": [["Cr", "4a", 0, 0, 0], ["Mn", "4c", 0.25, 0.25, 0.25], ["Co", "4b", 0.5, 0.5, 0.5], ["Ge", "4d", 0.75, 0.75, 0.75]], "relaxed_in": "r²SCAN", "starting_structure": "a calculated one from the Open Quantum Materials Database"}, "values": {"magnetic_order": "ferrimagnetic", "kind_of_order_is_decided_in_this_method": true, "net_moment_μB_per_formula_unit": 2.0, "magnetisation_T": 0.46, "site_moments_μB": {"Cr": -2.65, "Mn": 3.47, "Co": 1.36, "Ge": 0.06}, "spin_polarisation_at_fermi_level_percent": 100, "whole_band_gap_of_the_insulating_spin_eV": 0.86, "list_of_orders": [{"order": "the ground state's order (spins opposed in all of the Cr–Mn pairs at 2.56 Å and all of the Co–Cr pairs at 2.96 Å)", "energy_meV_per_magnetic_atom": -315}, {"order": "spins opposed in 3/4 of the Cr–Mn pairs at 2.56 Å and half of the Co–Cr pairs at 2.96 Å", "energy_meV_per_magnetic_atom": -136}, {"order": "parallel spins", "energy_meV_per_magnetic_atom": 0}]}, "ground_state": {"method": "r²SCAN", "program": "dft", "energy_above_hull_meV_per_atom": 0}, "notes_on_the_results": {"notes": ["By their coarse meshes of k-points, the list's energies can be several meV off.", "Spins are opposed in all of the Cr–Mn pairs at 2.54 Å and in all of the Co–Cr pairs at 2.94 Å.", "This is the lowest state found from ten collinear starts. The list's distances and energies, per Cr or Mn or Co atom, are from rougher runs with fewer k-points, on the structure relaxed from parallel spins. With the two compared states relaxed and with the full k-points, this state lies 317 meV per Cr or Mn or Co atom below parallel spins. The list leaves out further states, from +13.5 up.", "It is a half-metal, with its gap in the minority spin."]}}